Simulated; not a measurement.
{"formula": "Cu2HfSe3", "space_group": "P2_1/m", "property": "spin–orbit splittings at the band edges", "method": {"name": "r²SCAN with spin–orbit coupling", "program": "dft", "known_error": "In our tests on 11 semiconductors with no atom heavier than tellurium, r²SCAN's split-off energies were typically 5% under the measured ones (in Carrier and Wei, arXiv:cond-mat/0403409), while its gaps are usually too narrow, and its spin splittings have had only one test against measurement (Sakano et al., arXiv:1205.3005)."}, "notes": ["The bands, and so the gap, were made self-consistent with spin–orbit coupling, with no atom moved.", "The crystal has an inversion, which with time reversal keeps every level twofold, so no band's spins are split.", "Coordinates of k are in the reciprocal axes of the conventional cell.", "The remaining notes are on the crystal's structure and ground state.", "r²SCAN+rVV10 puts Cu's and Ag's filled d levels too high, so such a compound's gap is typically 0.6 to 1.1 eV too narrow, and can close."], "values": {"r²SCAN_gap_without_the_coupling_eV": 0.58, "r²SCAN_gap_with_the_coupling_eV": 0.58, "valence_top_at": "zone-boundary point k = (0.5, 0, 0)", "conduction_bottom_at": "near k = (0.21, 0, −0.4)", "valence_spin_splitting_meV": 0, "valence_spin_splitting_coefficient_α_eV_Å": 0, "conduction_spin_splitting_meV": 0, "conduction_spin_splitting_coefficient_α_eV_Å": 0}, "structure": {"cell": {"a": 7.028, "b": 3.747, "c": 9.978, "beta": 101.55}, "sites": [["Cu", "2e", 0.0574, 0.25, 0.4256], ["Cu", "2e", 0.5827, 0.25, 0.0827], ["Hf", "2e", 0.243, 0.25, 0.7073], ["Se", "2e", 0.5869, 0.25, 0.8355], ["Se", "2e", 0.7216, 0.25, 0.491], ["Se", "2e", 0.9357, 0.25, 0.1762]], "relaxed_in": "r²SCAN+rVV10", "starting_structure": "a calculated one from the Alexandria database"}, "ground_state": {"method": "r²SCAN+rVV10", "program": "dft", "energy_above_hull_meV_per_atom": 44, "magnetic_order": "none"}, "notes_on_the_results": {"notes": ["Without the coupling, neither edge is a threefold level that lies clear of the other bands, so no split-off energy is given.", "The remaining notes are on the crystal's structure and ground state.", "The crystal lies 44 meV per atom above another structure of this formula, one built by analogy with a form of Cu₂HfTe₃, in space group C2/m."]}, "run_times": {"this_property": ["r²SCAN single point, 2 runs (12 atoms): 13 s (36 k-points) and 26 s (150 k-points) on 4 vCPUs (AMD EPYC).", "r²SCAN single point with band energies, 2 runs (12 atoms, 100 k-points): 11 s (bands at 44 k-points) and 20 s (bands at 150 k-points) on 16 vCPUs (AMD EPYC).", "r²SCAN single point with band energies (12 atoms, 100 k-points, bands at 30 k-points): 25 s on 4 vCPUs (AMD EPYC).", "r²SCAN+SOC single point with band energies (12 atoms, 60 k-points, with a search for the band edges over many further k-points): 22 s on 16 vCPUs (AMD EPYC).", "Together these used 18 vCPU-minutes."]}}